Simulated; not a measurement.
{"formula": "Li2CaSiO4", "space_group": "I-42m", "property": "Bader charges", "method": {"name": "r²SCAN, with Bader's analysis of the density", "program": "our DFT code", "known_error": "In our tests on over 100 crystals, our DFT code's and VASP's mean charges of an element differed by 0.01 e in the median, and by about 0.3 e at most, in perchlorates, where our DFT code's match a calculation with all the electrons."}, "notes": ["A Bader charge is not an oxidation state: in a salt it's usually smaller, and in an alloy it also counts how the atoms share the space.", "Our own script averages the atoms' charges, and gives any maximum of the density on a bond between two like atoms of a non-metal or metalloid to those atoms.", "The remaining notes are on the crystal's structure and ground state.", "The gap in r²SCAN is typically 20 to 30% too narrow, by our tests."], "structure": {"cell": {"a": 5.029, "c": 6.459}, "sites": [["Li", "4d", 0, 0.5, 0.25], ["Ca", "2a", 0, 0, 0], ["Si", "2b", 0, 0, 0.5], ["O", "8i", 0.1905, 0.1905, 0.3571]], "relaxed_in": "r²SCAN", "starting_structure": "a measured one from the Crystallography Open Database"}, "values": {"mean_charges_e": {"Li": 0.89, "Ca": 1.61, "Si": 3.3, "O": -1.67}, "mean_basin_volumes_Å3": {"Li": 2.9, "Ca": 11.8, "Si": 2.8, "O": 15.3}}, "ground_state": {"method": "r²SCAN", "program": "our DFT code", "energy_above_hull_meV_per_atom": 0, "magnetic_order": "none"}, "run_times": {"this_property": ["Our DFT code, r²SCAN single point with Bader charges (8 atoms, 8×8×8 k-mesh): 6 s on 4 vCPUs (AMD EPYC)."]}}